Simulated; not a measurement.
{"material": "amorphous Si₂₉Sn₂₉In₂₆Zn₁₆ oxide", "family": "amorphous oxide semiconductors", "design": {"base": "In", "second": "Sn", "second_percent": 29, "third": "Zn", "third_percent": 16, "fourth": "Si", "fourth_percent": 29}, "nominal_atomic_percent": {"In": 9.59, "O": 63.1, "Si": 10.7, "Sn": 10.7, "Zn": 5.9}, "method": "One cell of this glass, which learned potentials quenched from the melt and DFT then relaxed. One cell's values scatter about the glass's. Springs kept the hot anions from pairing. So fast a quench leaves more disorder than a real glass has, and the composition may really crystallise or unmix. VASP then calculated the cells in r²SCAN+rVV10 at one k-point, without spin. A cell counts as relaxed if no force is over 0.15 eV/Å. A learned potential proposes how the ions follow a strain or a field, and directions in which it slides are pinned. That can leave one cell's modulus a fifth too high. The moduli are Voigt's averages, an upper bound. Neighbours are counted within 1.32 times the cation's usual distance to its three nearest anions, and their means are over the cations. The mean bond length averages each kind of bond's median. The formation energy is from the elements' crystals and molecules, whose runs had their own cutoff and k-meshes, with no correction. The electrons' responses are plain r²SCAN's. ε∞ is from our DFT code, by perturbation theory on a 3×3×3 mesh, with the cells as VASP had relaxed them. The ions' part of κ is VASP's, with Born charges from a finite field at one k-point. The spectrum is VASP's, of independent electrons on a 3×3×3 mesh, with the empty bands raised by HSE06's shift. Tauc's line is fitted where α is 30,000 to 200,000 per cm, and no gap is given where it ends well below the cells' lowest transitions. The index is at 633 nm, from our DFT code's ε∞, with that spectrum's dispersion.", "check_against_measurements": {"summary": "Against measurements on dense films and bulk glasses of oxides and oxynitrides, this method's mean error, and its root-mean-square error in a change, were: density 1% low and 5% (45 cases); Young's modulus 18% low and 21% (29 cases); index 1% high and 3% (34 cases); dielectric constant κ 3% low and 37% (76 cases); Tauc gap 13% low and 23% (31 cases, and 1 with no value). Over amorphous materials of all sorts, they were 1% high and 2% for 50 bond lengths, and 1% high and 13% for 53 coordination numbers. No formation energy or thermal conductivity was compared. Those cases had ε∞ from VASP's finite field at one k-point, so the index and κ with our DFT code's ε∞ haven't been compared with measurements.", "properties": {"density": {"bar": "met", "least_change_taken_as_resolved": "12%"}, "Young's modulus": {"bar": "missed, with an error in a change of 21% (23% among films), against a bar of 11% and 64% for predicting no change", "least_change_taken_as_resolved": "26%"}, "refractive index": {"bar": "missed, with an error in a change of 4.1% among films, against a bar of 3.5% and 19% for predicting no change", "least_change_taken_as_resolved": "7%"}, "dielectric constant κ": {"bar": "missed, with an error in a change of 37% (45% among films), against a bar of 15% and 90% for predicting no change", "least_change_taken_as_resolved": "57%"}, "mean bond length": {"bar": "missed, with an error in a change of 2.7% among films, against a bar of 2% and 22% for predicting no change", "least_change_taken_as_resolved": "4%"}, "mean coordination number": {"bar": "missed, with an error in a change of 13% (15% among films), against a bar of 10% and 69% for predicting no change", "least_change_taken_as_resolved": "17%"}}}, "atoms_in_the_cell": {"In": 10, "O": 65, "Si": 11, "Sn": 11, "Zn": 6}, "density_g_per_cm3": 5.33, "youngs_modulus_gpa": 102.196, "mean_coordination": 4.921, "mean_bond_length_angstrom": 1.978, "formation_energy_ev_per_atom": -2.117, "static_dielectric_constant": 10.766, "refractive_index": 1.921, "bulk_modulus_gpa": 82.351, "shear_modulus_gpa": 39.514, "electronic_dielectric_constant": 3.573, "hse06_gap_between_levels_at_gamma_ev": 2.816, "failures": [], "structure_from_the_learned_potential": {"cubic_cell_side_angstrom": 10.969, "positions_angstrom": {"In": [[5.643, 10.262, 2.888], [7.382, 8.13, 0.793], [10.967, 0.657, 5.258], [6.283, 7.859, 8.263], [1.881, 3.833, 6.078], [10.823, 0.596, 0.459], [9.865, 3.8, 1.186], [2.03, 3.091, 9.684], [5.265, 2.431, 4.896], [6.595, 4.78, 2.541]], "O": [[0.733, 7.579, 0.049], [10.627, 4.981, 2.863], [7.988, 10.623, 7.339], [9.865, 1.202, 8.225], [8.035, 10.865, 9.808], [10.826, 9.961, 6.774], [6.036, 3.448, 6.555], [4.546, 6.622, 8.494], [3.674, 10.92, 7.251], [1.835, 9.276, 8.432], [3.844, 0.242, 10.017], [5.751, 1.741, 0.15], [2.522, 3.0, 2.922], [1.394, 1.215, 7.026], [1.125, 1.165, 9.863], [5.706, 0.412, 4.738], [0.86, 3.839, 8.0], [7.28, 9.269, 3.947], [1.973, 6.645, 7.82], [6.115, 4.433, 9.699], [10.441, 7.073, 8.03], [9.813, 7.721, 3.268], [4.389, 8.886, 4.057], [7.664, 0.593, 2.472], [6.91, 6.975, 2.396], [9.162, 1.82, 0.468], [2.184, 5.317, 4.389], [8.02, 4.734, 0.94], [10.702, 5.774, 5.408], [4.209, 0.257, 1.798], [9.1, 7.651, 10.731], [7.766, 2.357, 8.605], [7.646, 6.287, 8.097], [9.666, 4.609, 9.676], [3.812, 2.965, 8.741], [10.64, 9.855, 9.975], [2.164, 10.923, 4.978], [1.17, 8.512, 2.764], [9.355, 2.692, 3.106], [5.96, 9.009, 6.387], [0.235, 2.779, 5.161], [2.018, 6.105, 1.908], [4.75, 5.028, 1.407], [4.929, 4.379, 3.993], [8.554, 7.78, 5.886], [5.81, 0.876, 8.278], [3.361, 7.249, 10.88], [0.801, 3.087, 0.759], [3.64, 4.971, 6.613], [8.491, 1.064, 4.954], [3.766, 7.631, 6.256], [1.216, 0.813, 1.971], [10.159, 9.485, 1.338], [10.339, 10.371, 3.798], [1.284, 7.965, 5.154], [6.496, 9.913, 0.951], [8.064, 5.259, 4.18], [3.347, 2.225, 5.721], [5.939, 6.826, 5.033], [6.838, 2.786, 3.515], [6.501, 6.974, 10.321], [9.066, 4.169, 6.565], [4.986, 9.318, 8.934], [3.134, 2.235, 0.538], [1.736, 5.235, 10.349]], "Si": [[10.417, 8.555, 10.913], [1.891, 2.236, 1.668], [4.281, 1.049, 0.409], [10.621, 9.12, 2.899], [8.09, 1.75, 3.512], [2.758, 0.792, 6.228], [5.013, 8.129, 5.357], [8.267, 0.791, 8.465], [3.472, 6.398, 7.303], [1.966, 6.531, 0.326], [4.596, 10.868, 8.598]], "Sn": [[7.429, 0.746, 0.488], [3.339, 4.799, 2.822], [7.846, 5.396, 9.976], [0.551, 10.934, 8.413], [0.697, 6.551, 3.722], [9.172, 6.156, 6.789], [9.789, 4.117, 4.556], [0.837, 8.188, 7.037], [7.284, 10.436, 5.575], [7.894, 7.308, 4.09], [5.754, 2.899, 8.473]], "Zn": [[9.807, 3.197, 8.132], [0.445, 5.571, 8.902], [2.427, 9.244, 4.109], [4.814, 5.796, 10.514], [5.483, 5.102, 5.772], [3.265, 8.467, 9.433]]}}, "structure_relaxed_by_dft": {"cubic_cell_side_angstrom": 10.934, "positions_angstrom": {"In": [[5.61, 10.22, 2.877], [7.355, 8.122, 0.797], [10.925, 0.656, 5.229], [6.28, 7.851, 8.236], [1.887, 3.819, 6.074], [10.764, 0.576, 0.46], [9.831, 3.8, 1.175], [2.035, 3.074, 9.653], [5.256, 2.422, 4.863], [6.563, 4.767, 2.53]], "O": [[0.712, 7.523, 0.043], [10.577, 4.985, 2.855], [7.966, 10.545, 7.332], [9.838, 1.18, 8.189], [8.03, 10.806, 9.797], [10.796, 9.938, 6.726], [6.057, 3.421, 6.522], [4.509, 6.644, 8.488], [3.691, 10.873, 7.207], [1.844, 9.246, 8.389], [3.833, 0.25, 9.98], [5.734, 1.757, 0.149], [2.534, 2.964, 2.94], [1.413, 1.224, 7.024], [1.11, 1.162, 9.846], [5.687, 0.405, 4.727], [0.862, 3.831, 7.986], [7.258, 9.24, 3.925], [1.938, 6.596, 7.766], [6.09, 4.429, 9.667], [10.389, 7.08, 8.025], [9.764, 7.691, 3.252], [4.359, 8.851, 4.023], [7.676, 0.566, 2.459], [6.864, 6.951, 2.382], [9.125, 1.831, 0.467], [2.177, 5.296, 4.396], [7.978, 4.714, 0.946], [10.67, 5.769, 5.401], [4.181, 0.272, 1.805], [9.051, 7.573, 10.685], [7.758, 2.347, 8.607], [7.604, 6.255, 8.06], [9.647, 4.611, 9.667], [3.806, 2.885, 8.691], [10.598, 9.794, 9.91], [2.147, 10.898, 4.952], [1.148, 8.493, 2.722], [9.34, 2.685, 3.098], [5.927, 8.992, 6.36], [0.24, 2.769, 5.146], [2.011, 6.085, 1.921], [4.719, 5.004, 1.4], [4.919, 4.376, 3.993], [8.522, 7.769, 5.868], [5.826, 0.872, 8.247], [3.358, 7.276, 10.891], [0.8, 3.091, 0.782], [3.663, 4.939, 6.618], [8.458, 1.073, 4.953], [3.734, 7.601, 6.229], [1.204, 0.79, 1.973], [10.081, 9.437, 1.305], [10.271, 10.349, 3.764], [1.277, 7.951, 5.114], [6.448, 9.891, 0.94], [8.024, 5.231, 4.183], [3.348, 2.223, 5.691], [5.921, 6.811, 5.017], [6.809, 2.759, 3.455], [6.471, 6.97, 10.291], [9.038, 4.15, 6.554], [4.997, 9.301, 8.919], [3.12, 2.24, 0.539], [1.794, 5.219, 10.313]], "Si": [[10.363, 8.496, 10.846], [1.881, 2.219, 1.679], [4.265, 1.057, 0.409], [10.56, 9.091, 2.869], [8.077, 1.737, 3.491], [2.762, 0.792, 6.205], [4.979, 8.11, 5.336], [8.24, 0.773, 8.445], [3.455, 6.375, 7.284], [1.975, 6.518, 0.34], [4.596, 10.843, 8.564]], "Sn": [[7.402, 0.75, 0.488], [3.327, 4.769, 2.827], [7.819, 5.4, 9.958], [0.56, 10.895, 8.383], [0.696, 6.533, 3.705], [9.139, 6.144, 6.774], [9.755, 4.104, 4.552], [0.83, 8.163, 7.001], [7.269, 10.397, 5.558], [7.86, 7.282, 4.072], [5.749, 2.896, 8.442]], "Zn": [[9.788, 3.181, 8.121], [0.452, 5.567, 8.892], [2.406, 9.238, 4.056], [4.79, 5.808, 10.494], [5.511, 5.092, 5.777], [3.279, 8.447, 9.402]]}}, "run_times": ["r²SCAN response to a field in our DFT code, 4 runs (103 atoms): 26 to 37 s each on one H100."]}